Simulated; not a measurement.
{"formula": "Ti3Zn2O", "space_group": "P4_132", "property": "electron–phonon coupling and superconductivity", "method": {"name": "An attempt at harmonic phonons and their coupling to the electrons by linear response in r²SCAN, without spin–orbit coupling, and then at the isotropic Eliashberg equations, with an assumed μ* of 0.13, the conventional value (arXiv:cond-mat/9604124), which we take at the phonons' root mean square energy", "program": "dft", "known_error": "In our tests on 39 superconductors it gave 0.3 to 5.5 times the measured transition temperature, and typically 1.3 times, on 20 its λ was typically 1.5 times the value inferred from experiment, and a few metals that hardly superconduct, or don't, got transitions of up to 12 K."}, "notes": ["Spin fluctuations are left out, and if they are strong here they would lower the transition, or remove it."], "caution": "Some of these results are doubtful; see the notes after them.", "structure": {"cell": {"a": 6.808}, "sites": [["Ti", "12d", 0.125, 0.2084, 0.4584], ["Zn", "8c", 0.0717, 0.0717, 0.0717], ["O", "4a", 0.375, 0.375, 0.375]], "relaxed_in": "r²SCAN", "starting_structure": "a calculated one from the Alexandria database"}, "values": {"electron_phonon_coupling_lambda": null, "superconducting_temperature_K": null}, "ground_state": {"method": "r²SCAN", "program": "dft", "energy_above_hull_meV_per_atom": 0, "magnetic_order": "ferromagnetic", "kind_of_order_is_decided_in_this_method": false}, "notes_on_the_results": {"notes": ["No value is given. The ground state has moments, which a run in PBEsol didn't keep, and this calculation is of the crystal without them.", "The run's numbers follow all the same. They may be far off.", "The DFT code relaxed the crystal again in r²SCAN, where its volume is 0.4% smaller. Linear response gave its harmonic phonons and their coupling to the electrons, on a mesh that stands for a supercell 12 Å wide. The electrons' smearing of 0.4 eV, with which the phonons were calculated, can hide a weak charge-density wave. For the sums over the Fermi surface, the phonons and their coupling were interpolated onto a much denser mesh.", "Coupling: λ = 0.53, with 0.99 states per eV per atom at r²SCAN's Fermi level. The density of states is averaged over much less than 0.1 eV, and a mean over that range differs from it. The phonons that couple have a logarithmic mean of 24.9 meV and a root mean square of 30.1 meV, so λ⟨ω²⟩ = 477 meV². That product goes inversely as the mass of the atoms that move, so it weighs light atoms most, and compares the strength of scattering only between crystals of like masses. The highest phonon is 62.1 meV.", "Phonons under 22.5 meV give half of λ. By wavevector, the 47% of the zone that couples most strongly gives half. The three lowest of the 72 branches give 4%. By the atoms that move, Ti gives 0.26, Zn gives 0.19 and O gives 0.07.", "Transition: the isotropic Eliashberg equations give 2.4 K with an assumed repulsion of μ* = 0.13 at the phonons' root mean square energy, 4.0 K with 0.10 and 1.3 K with 0.16. McMillan's formula gives 2.7 K, and Allen and Dynes's 2.8 K.", "The anisotropic equations, which let the gap vary over the Fermi surface as it can in a clean crystal, and follow the density of states away from the Fermi level, give 2.8 K. At a quarter of that temperature, the middle 90% of the states at the Fermi level have gaps of 0.38 to 0.46 meV, a spread of 19% of their mean.", "The coupling makes the electrons 1 + λ = 1.53 times as heavy, and with that their heat capacity over the temperature is γ = 21.35 mJ/(mol K²) per formula unit. The bands alone give a plasma energy of E = 2.1 eV and a Fermi speed of v = 0.15 × 10⁶ m/s, in the mean over directions. Without defects, the London penetration depth is then ħc√(1 + λ)/E = 118 nm. Mitrović's fit gives a superconducting gap of Δ = 0.371 meV for the isotropic transition, and so a coherence length of ħv/(πΔ(1 + λ)) = 54.6 nm.", "With an eighth of the points on the mesh for the Fermi surface, λ comes out within 1%, and the transition within 0.1 K. The density of states on the mesh for the Fermi surface is 7% above the converged one, so λ is probably about as much too high. The figure that is given for the states at the Fermi level is the converged one, and not the mesh's. There were 2 runs, in which the phonons' mesh, the k-points and the Fermi surface's mesh stood for supercells of the following widths. At 12, 35 and 94 Å, the Fermi surface wasn't well resolved, and λ was 0.53. The run at 12, 35 and 141 Å gave this result. The phonons' own mesh wasn't refined. At q = (0.5, 0, 0) and q = (0.5, 0.5, 0.5) in the reciprocal axes of the cell that is given, where a distortion would double the primitive cell, the phonons are merely interpolated, so an instability there could be missed.", "The remaining notes are on the crystal's structure and ground state.", "The magnetic order is undecided, since the lowest states are too close to rank with confidence. DFT often gives a metal weak moments that the real one lacks, so this one's may not be real."]}, "run_times": {"this_property": ["r²SCAN single point, 2 runs (24 atoms): 13 s (32 k-points) and 48 s (250 k-points) on 4 vCPUs (Intel Xeon).", "r²SCAN relaxation (24 atoms, 128 k-points, 5 steps): 24 s on 16 vCPUs (Intel Xeon).", "r²SCAN DFPT electron–phonon coupling with its ground state, Boltzmann resistivity and Eliashberg equations, 2 runs (24 atoms, 108 k-points, 4-point q-mesh): 81 min (2,048-point fine k- and q-mesh) and 1.7 h (6,912-point fine k- and q-mesh) on 60 vCPUs (Intel Xeon).", "Together these used 184 vCPU-hours."]}}